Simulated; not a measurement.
{"property": "formation energy and charge levels of a defect in a 2D semiconductor or insulator", "host": "monolayer SnS (puckered)", "formula": "SnS", "defect": "B on a site of S", "symbol": "B_S", "series": ["Atoms on a site of S, in monolayer SnS, with what is put in changing", "Monolayers with B on the site of an anion, with the host changing"], "method": "Plane-wave PAW DFT in our DFT code, on a free-standing monolayer that repeats only in its plane, with no symmetry and no vibrations. r²SCAN+rVV10 made 85 rough relaxations in a cell of 48 sites at one k-point, from different sites, remade bonds, random moves and net spins, and from the lowest neutral shapes among 120 relaxations in a learned potential. The search had no starts from the learned potential PET-MAD. In 3,051 other cases its starts gave a neutral form over 0.1 eV (4% of a typical gap) below the other first starts' in 1.0%, and such a form of another defect in 2.4%. That test covered only neutral states. r²SCAN+rVV10 relaxed the lowest few at each charge in the main cell of 100 sites at Γ, and HSE06, which has no dispersion here, relaxed the lowest few of those, and each charge's shape at the next. r²SCAN+rVV10 also tried HSE06's lowest. rev-vdW-DF2 relaxed only r²SCAN+rVV10's lowest, or failing that HSE06's. Each of these three functionals has its own lattice, which is held. Forces were brought under 0.025 eV/Å. The charges from −2 to +2 were tried. The screened hybrid is a single point on HSE06's structure. It is r²SCAN with a share of exact exchange that follows the sheet's calculated screening, from 10% at short range to 100% at long range. Spin–orbit coupling is only in the values that name it, which are single points with any moment along the normal. Each listed charge's lowest state in the main cell was tested by our DFT code's search for lower electronic states. A charged cell is corrected to a lone defect by our own form of the dielectric-slab correction (after Komsa and others, Phys. Rev. X 4, 031044), with r²SCAN+rVV10's static polarisabilities and the far atoms' potentials.", "lab_check_and_known_error": "This kind missed its lab check for levels, sites and ionisation energies, and passed it for the type of doping. The levels were measured by tunnelling in Mo and W dichalcogenides on substrates, while these sheets are free, and are themselves uncertain by 0.1 to 0.35 eV. With spin–orbit shifts added, HSE06's one-electron levels missed 21 measured depths by 0.30 eV on average (14% of the gap, against a mark of 10%), mostly by being shallower, and ordered 87% of clearly different pairs rightly. Its charge transition levels missed 12 by 0.29 eV (15%), the screened hybrid's by 0.27 (14%), and both ordered only 55% rightly. HSE06 had the measured type of doping in 24 of 26 cases, and the site, shape or spin in 10 of 14, some of them measured on thicker crystals, and two hosts' ionisation energies missed by 3% on average. Before doubtful measurements were set aside those were 25 of 29, 10 of 15 and, for three hosts, 6%. No formation energy was checked against a measurement. In r²SCAN+rVV10, and mostly in Mo and W dichalcogenides, a cell about twice as large moved formation energies and levels by 0.02 eV on average (under 1% of the mean energy or gap), though a shallow carrier's can move by 0.2. In that functional VASP repeated 49 formation energies to 0.02 eV on average (0.7% of their mean size), and 99 levels to under 0.01 eV (0.3% of the gap). In 59 cases from across this kind, a search with three times the starts found an HSE06 state that was over 0.1 eV lower (4% of a typical gap) at 10 of 195 charges, by up to 0.85 eV, though at none in a Mo or W dichalcogenide.", "definitions": "A defect counts as named while its guests stay near their sites and no other atom leaves its own by most of a bond. Other defects of the same atoms, such as swaps, weren't searched in full. Charge transition levels are thermodynamic, between the lowest shapes and spins found at each charge, and include the weakly screened energy of charging a sheet in vacuum. Of the band gaps, only the screened hybrid's and G₀W₀'s have that energy too, so a level just beyond another method's edge (a negative depth) can be inside a free sheet's gap. The screened hybrid's depths can be a few tenths of an eV too large, as its gap is mostly wider than G₀W₀'s and lacks spin–orbit coupling. A substrate or a dielectric would narrow the gap, and make donors and acceptors shallower. A carrier spreads over the cell if its mean weight on the outer half of the atoms is over 60% of that on all. A charge that is only such a carrier isn't counted, and a method that doesn't hold a charge has no value for its levels. A defect that is positive at mid-gap acts as a donor, and one that is negative as an acceptor, while a neutral one may still be a deep trap. There two charges are given where a level lies within 0.1 eV, and a neutral defect's spread carrier counts as given up. The screening length is 2π times the in-plane polarisability. One-electron levels are Kohn–Sham eigenvalues above that method's valence band, aligned by the far atoms with no charge correction. They're among the ten bands on either side of the last filled one, less those that spread over the cell. Without spin or spin–orbit coupling each holds two electrons. HSE06's solid reservoirs have r²SCAN+rVV10's cells, which are scaled to its own minimum unless they hold layers, chains or molecules. In a limit that is rich in one of the host's elements, the monolayer sets the other's, and no further compound is considered. A method in which the monolayer is unstable against its elements has no such limits. Heights count from the bent sheet, and nearest atoms are in Å from the defect's middle, with z along the normal. Moments are Hirshfeld's. A small v is a vacancy.", "notes": ["In HSE06 and r²SCAN+rVV10 neutral B_S is metastable, since the same atoms are lower as another defect, which is described at the end. No barrier between them was calculated, and no other neutral value is of that form.", "B_S(+2) fits the model of its charge poorly, so its correction is less sure.", "B_S(-1) bends or strains the whole cell, so its energy depends on the cell's size.", "B_S(-2) fits the model of its charge poorly, so its correction is less sure.", "The charge -3 wasn't tried, and may be stable too.", "In the screened hybrid the charge +2 is stable over less than 0.15 eV, which is within the method's error.", "In HSE06 the charge -2 is stable over less than 0.15 eV, which is within the method's error."], "host_values": {"lattice_constants_Å": {"HSE06": [3.965, 4.439], "r²SCAN+rVV10": [3.959, 4.353], "rev-vdW-DF2": [4.053, 4.243]}, "bonds_in_HSE06_Å": {"Sn–S": [2.57, 2.66]}, "band_gap_eV": {"HSE06": 2.23, "screened hybrid": 3.08, "r²SCAN+rVV10": 1.87, "rev-vdW-DF2": 1.51, "r²SCAN+rVV10 with spin–orbit coupling": 1.79, "G₀W₀ from r²SCAN, on HSE06's structure": 3.07}, "valence_band_from_the_vacuum_eV": {"HSE06": -5.21, "screened hybrid": -5.67, "r²SCAN+rVV10": -4.95, "rev-vdW-DF2": -4.79, "r²SCAN+rVV10 with spin–orbit coupling": -4.96}, "static_screening_length_in_r²SCAN+rVV10_Å": 79.6, "carriers_trapped_by_the_perfect_sheet": {"about": "In the same cells and methods, the sheet with no defect was searched for a pair of holes or of electrons that traps itself, from joined atoms and broken bonds, and in HSE06 for a single carrier, from a few distortions. A positive depth means that they are lower trapped than in the band, and a negative one that the state is metastable. No barrier to trapping was calculated, and none of this was checked against a measurement.", "states": [{"carriers": "an electron", "structure_in_HSE06": "Of the host's atoms, these have drawn together: S–Sn from 3.37 to 2.67 Å. Of the host's atoms, these have drawn apart: S–Sn from 2.66 to 3.12 Å, S–Sn from 2.66 to 3.15 Å and S–Sn from 2.66 to 3.26 Å. The sheet bends by 0.3 Å across the cell. The largest moment is 0.31 μB, on Sn.", "transition": "(0/-1)", "below_the_conduction_band_eV": {"HSE06": -0.44, "screened hybrid": -0.01}}, {"carriers": "two electrons", "structure_in_HSE06": "Of the host's atoms, these have drawn together: S–Sn from 3.37 to 2.61 Å, S–Sn from 3.37 to 2.69 Å, S–Sn from 3.37 to 2.75 Å and Sn–Sn from 4.16 to 3.01 Å. Of the host's atoms, these have drawn apart: S–Sn from 2.66 to 3.18 Å, S–Sn from 2.66 to 3.24 Å and S–Sn from 2.66 to 3.52 Å. The sheet bends by 0.4 Å across the cell.", "transition": "(0/-2)", "below_the_conduction_band_eV": {"HSE06": -0.16, "screened hybrid": 0.28, "r²SCAN+rVV10": -0.3}}, {"carriers": "a hole", "structure_in_HSE06": "No bond is made or broken. The sheet bends by 0.2 Å across the cell. The largest moment is 0.32 μB, on Sn.", "transition": "(+1/0)", "above_the_valence_band_eV": {"HSE06": -0.15, "screened hybrid": 0.23}}, {"carriers": "two holes", "structure_in_HSE06": "Of the host's atoms, these have drawn together: S–Sn from 3.37 to 2.60 Å (×2). Of the host's atoms, these have drawn apart: S–Sn from 2.66 to 3.47 Å (×2). The sheet bends by 0.5 Å across the cell.", "transition": "(+2/0)", "above_the_valence_band_eV": {"HSE06": -0.08, "screened hybrid": 0.26, "r²SCAN+rVV10": -0.36}}]}, "formation_energy_eV_per_formula_unit": {"HSE06": -0.82, "r²SCAN+rVV10": -0.77, "rev-vdW-DF2": -0.83}}, "formation_energy_when_neutral_eV": {"caution": "Some of these results are doubtful; see the notes after them.", "from α-B and α-S": {"HSE06": 4.13, "r²SCAN+rVV10": 4.15, "rev-vdW-DF2": 4.09}, "on the two limits": "They are lower bounds, since a guest's own compounds with the host's elements may form first, which can raise them by several eV.", "Sn-rich, with B from α-B": {"HSE06": 3.31, "r²SCAN+rVV10": 3.38, "rev-vdW-DF2": 3.25}, "S-rich, with B from α-B": {"HSE06": 4.13, "r²SCAN+rVV10": 4.15, "rev-vdW-DF2": 4.09}, "notes_on_the_results": {"caution": ["At the charge 0 the same atoms were 0.6 eV lower as another defect, in HSE06, which isn't counted."]}}, "charge_with_the_Fermi_level_at_mid_gap": {"HSE06": "0", "screened hybrid": "0 or -1", "r²SCAN+rVV10": "0", "rev-vdW-DF2": "0 or -1"}, "charges_stable_within_the_gap": {"HSE06": [1, 0, -1, -2], "screened hybrid": [2, 1, 0, -1, -2]}, "charge_transition_levels": [{"transition": "(+2/+1)", "caution": "Some of these results are doubtful; see the notes after them.", "from_the_vacuum_eV": {"HSE06": -5.29, "screened hybrid": -5.37, "r²SCAN+rVV10": -5.31, "rev-vdW-DF2": -5.08, "r²SCAN+rVV10 with spin–orbit coupling": -5.33}, "above_the_valence_band_eV": {"HSE06": -0.08, "screened hybrid": 0.31, "r²SCAN+rVV10": -0.36, "rev-vdW-DF2": -0.29, "r²SCAN+rVV10 with spin–orbit coupling": -0.37}, "below_the_conduction_band_eV": {"HSE06": 2.31, "screened hybrid": 2.78, "r²SCAN+rVV10": 2.23, "rev-vdW-DF2": 1.79, "r²SCAN+rVV10 with spin–orbit coupling": 2.15}, "notes_on_the_results": {"caution": ["In HSE06 and the screened hybrid the perfect sheet's own level for trapped holes is deeper than this one or within 0.2 eV of it, so in this step the defect holds them little better, if at all. At the charge +2 the same atoms were 0.2 eV lower as another defect, in r²SCAN+rVV10's rough search, which isn't counted."]}}, {"transition": "(+1/0)", "caution": "Some of these results are doubtful; see the notes after them.", "from_the_vacuum_eV": {"HSE06": -4.24, "screened hybrid": -4.37, "r²SCAN+rVV10": -4.32, "rev-vdW-DF2": -4.27, "r²SCAN+rVV10 with spin–orbit coupling": -4.33}, "above_the_valence_band_eV": {"HSE06": 0.97, "screened hybrid": 1.3, "r²SCAN+rVV10": 0.63, "rev-vdW-DF2": 0.52, "r²SCAN+rVV10 with spin–orbit coupling": 0.63}, "below_the_conduction_band_eV": {"HSE06": 1.26, "screened hybrid": 1.78, "r²SCAN+rVV10": 1.24, "rev-vdW-DF2": 0.99, "r²SCAN+rVV10 with spin–orbit coupling": 1.16}, "notes_on_the_results": {"caution": ["At the charge 0 the same atoms were 0.6 eV lower as another defect, in HSE06, which isn't counted."]}}, {"transition": "(0/-1)", "caution": "Some of these results are doubtful; see the notes after them.", "from_the_vacuum_eV": {"HSE06": -3.96, "screened hybrid": -4.07, "r²SCAN+rVV10": -3.91, "rev-vdW-DF2": -4.0, "r²SCAN+rVV10 with spin–orbit coupling": -3.93}, "above_the_valence_band_eV": {"HSE06": 1.25, "screened hybrid": 1.6, "r²SCAN+rVV10": 1.04, "rev-vdW-DF2": 0.79, "r²SCAN+rVV10 with spin–orbit coupling": 1.03}, "below_the_conduction_band_eV": {"HSE06": 0.98, "screened hybrid": 1.48, "r²SCAN+rVV10": 0.83, "rev-vdW-DF2": 0.72, "r²SCAN+rVV10 with spin–orbit coupling": 0.75}, "notes_on_the_results": {"caution": ["At the charge 0 the same atoms were 0.6 eV lower as another defect, in HSE06, which isn't counted."]}}, {"transition": "(-1/-2)", "from_the_vacuum_eV": {"HSE06": -3.07, "screened hybrid": -3.16, "r²SCAN+rVV10": -3.3, "rev-vdW-DF2": -3.22, "r²SCAN+rVV10 with spin–orbit coupling": -3.3}, "above_the_valence_band_eV": {"HSE06": 2.14, "screened hybrid": 2.51, "r²SCAN+rVV10": 1.65, "rev-vdW-DF2": 1.57, "r²SCAN+rVV10 with spin–orbit coupling": 1.66}, "below_the_conduction_band_eV": {"HSE06": 0.09, "screened hybrid": 0.57, "r²SCAN+rVV10": 0.22, "rev-vdW-DF2": -0.06, "r²SCAN+rVV10 with spin–orbit coupling": 0.13}}], "agreement_of_the_methods": "HSE06, r²SCAN+rVV10 and rev-vdW-DF2 agree on the sign of the formation energy from the elements, and span 0.06 eV, or 1% of the largest. HSE06, screened hybrid, r²SCAN+rVV10 and rev-vdW-DF2 agree on its charge at mid-gap, though a level lies close to there. From the vacuum, the 4 functionals' (+2/+1) levels span 0.29 eV, or 13% of HSE06's gap. From the vacuum, the 4 functionals' (+1/0) levels span 0.13 eV, or 6% of HSE06's gap. From the vacuum, the 4 functionals' (0/-1) levels span 0.16 eV, or 7% of HSE06's gap. From the vacuum, the 4 functionals' (-1/-2) levels span 0.23 eV, or 10% of HSE06's gap.", "states": [{"charge": 2, "method": "HSE06", "net_spin_μB": 1, "structure": "One Sn lies 0.52 Å beyond the sheet's outer plane of atoms, bridging two atoms, with 1 B at 2.38 Å, 1 S at 2.56 Å and 1 Sn at 3.00 Å. One B lies 0.29 Å from the sheet's middle plane, with 1 S at 1.73 Å and 2 Sn at 2.38 and 2.44 Å. A site of Sn is empty, and around it S–S is 3.87 Å, against 3.66 Å in the perfect sheet. A site of S is empty, and around it Sn–Sn is 4.85 Å, against 4.16 Å in the perfect sheet. Those two sites are 2.66 Å apart. Of the host's atoms, these have drawn together: S–Sn from 3.37 to 2.73 Å. The sheet bends by 0.4 Å across the cell.", "largest_moments_μB": ["Sn 0.30", "Sn 0.20", "B 0.19", "S 0.14"], "Bader_charges_e": ["Sn +0.72", "B +0.38"], "one_electron_levels_in_the_gap_eV": {"HSE06": ["0.24: up, filled, 49% on Sn, 31% on S, 19% on B", "1.84: up, empty, 46% on Sn, 31% on S, 23% on B", "1.28: down, empty, 55% on Sn, 24% on S, 21% on B", "1.89: down, empty, 48% on Sn, 31% on S, 21% on B"], "r²SCAN+rVV10 with spin–orbit coupling": ["0.15: filled", "0.78: empty", "1.38: empty", "1.41: empty"]}, "charge_correction_eV": 2.02, "nearest_atoms": ["Sn 0.50 -0.46 1.62", "B -0.06 0.18 -0.60", "S 0.65 1.45 -1.54", "Sn -1.23 -1.24 -2.19", "S 2.86 -0.82 0.69", "Sn 0.63 -3.30 0.67", "Sn -3.43 1.39 1.24", "Sn -3.15 -3.30 1.34", "S 2.73 3.68 1.06", "S -1.18 3.72 1.00", "S 0.78 -2.95 -1.80", "S -3.12 -2.69 -1.16", "Sn 2.91 -1.23 -1.87", "S -3.21 1.60 -1.29", "Sn -1.37 3.49 -1.54", "Sn 4.70 1.08 1.26"], "next_states_found": [{"higher_by_eV": {"HSE06": 0.07}, "net_spin_μB": 1, "structure": "One Sn lies 0.77 Å beyond the sheet's outer plane of atoms, bridging two atoms, with 1 B at 2.41 Å, 1 S at 2.55 Å and 1 Sn at 2.95 Å. One B lies 0.77 Å inwards and 0.99 Å sideways from a site of S, with 1 S at 1.74 Å and 3 Sn at 2.41, 2.46 and 2.49 Å. A site of Sn is empty, and around it S–S is 3.63 Å, against 3.66 Å in the perfect sheet. Those two sites are 2.66 Å apart. Of the host's atoms, these have drawn together: S–Sn from 3.37 to 2.78 Å. Of the host's atoms, these have drawn apart: S–Sn from 2.66 to 3.50 Å. The sheet bends by 0.3 Å across the cell."}]}, {"charge": 1, "method": "HSE06", "net_spin_μB": 0, "structure": "One Sn lies 0.99 Å beyond the sheet's outer plane of atoms, bridging two atoms, with 1 B at 2.35 Å, 1 S at 2.61 Å and 1 Sn at 2.94 Å. One B lies 0.56 Å inwards and 0.91 Å sideways from a site of S, with 1 S at 1.81 Å and 3 Sn at 2.35, 2.37 and 2.52 Å. A site of Sn is empty, and around it S–S is 3.55 Å, against 3.66 Å in the perfect sheet. Around a taken site of S, Sn–Sn has closed from 4.16 to 3.45 Å. Those two sites are 2.66 Å apart. Of the host's atoms, these have drawn apart: S–Sn from 2.66 to 3.46 Å. The sheet bends by 0.3 Å across the cell.", "Bader_charges_e": ["Sn +0.65", "B +0.02"], "one_electron_levels_in_the_gap_eV": {"HSE06": ["0.18: filled, 56% on Sn, 26% on S, 18% on B", "1.71: empty, 47% on Sn, 32% on S, 21% on B"], "r²SCAN+rVV10 with spin–orbit coupling": ["0.11 (×2): filled", "1.21 (×2): empty"]}, "charge_correction_eV": 0.48, "nearest_atoms": ["Sn 0.29 -0.85 2.31", "B -0.80 -0.14 0.36", "S 0.15 1.09 -0.57", "Sn -2.99 0.68 0.73", "Sn -1.56 -1.16 -1.81", "S 2.58 -0.89 1.08", "Sn 0.38 -3.47 0.99", "Sn -3.46 -3.40 1.20", "S 2.43 3.71 1.34", "S -1.53 3.70 0.94", "S 0.46 -2.89 -1.44", "S -3.43 1.62 -1.55", "S -5.18 -0.66 0.83", "Sn -1.30 3.11 -1.58", "S -3.45 -3.02 -1.33", "Sn 2.47 -1.11 -1.49", "Sn 4.45 1.00 1.56"], "next_states_found": [{"higher_by_eV": {"HSE06": 0.01}, "net_spin_μB": 0, "structure": "One B lies 1.61 Å inwards and 1.08 Å sideways from a site of S, with 2 S at 1.92 and 2.08 Å and 2 Sn at 2.31 and 2.35 Å. From it, that site's other neighbours are 1 Sn at 4.39 Å. Of the host's atoms, these have drawn together: S–Sn from 3.37 to 2.73 Å and S–Sn from 3.37 to 2.74 Å. Of the host's atoms, these have drawn apart: S–Sn from 2.66 to 3.21 Å. The sheet bends by 0.2 Å across the cell."}, {"higher_by_eV": {"HSE06": 0.26}, "net_spin_μB": 0, "structure": "One Sn lies 0.72 Å beyond the sheet's outer plane of atoms, bridging two atoms, with 1 B at 2.33 Å, 1 S at 2.59 Å and 1 Sn at 2.98 Å. One B lies 1.06 Å inwards and 1.29 Å sideways from a site of S, with 1 S at 1.82 Å and 2 Sn at 2.33 and 2.37 Å. From it, that site's other neighbours are 1 Sn at 3.78 Å. A site of Sn is empty, and around it S–S is 3.76 Å, against 3.66 Å in the perfect sheet. Those two sites are 2.66 Å apart. Of the host's atoms, these have drawn together: S–Sn from 3.37 to 2.77 Å. The sheet bends by 0.3 Å across the cell."}]}, {"charge": 0, "method": "HSE06", "net_spin_μB": 1, "structure": "One Sn lies 0.86 Å beyond the sheet's outer plane of atoms, bridging two atoms, with 1 B at 2.32 Å, 1 S at 2.60 Å and 1 Sn at 2.96 Å. One B lies 0.67 Å inwards and 0.95 Å sideways from a site of S, with 1 S at 1.89 Å and 3 Sn at 2.32 and 2.42 (×2) Å. A site of Sn is empty, and around it S–S is 3.67 Å, against 3.66 Å in the perfect sheet. Those two sites are 2.67 Å apart. The sheet bends by 0.3 Å across the cell.", "largest_moments_μB": ["Sn 0.30", "B 0.23", "Sn 0.09", "S 0.08"], "Bader_charges_e": ["Sn +0.59", "B -0.21"], "one_electron_levels_in_the_gap_eV": {"HSE06": ["0.28: up, filled, 59% on Sn, 21% on B, 20% on S", "0.71: up, filled, 46% on Sn, 31% on S, 23% on B", "0.39: down, filled, 60% on Sn, 22% on B, 19% on S", "1.73: down, empty, 51% on Sn, 28% on S, 21% on B"], "r²SCAN+rVV10 with spin–orbit coupling": ["0.19: filled", "0.27: filled", "0.57: filled", "1.29: empty"]}, "nearest_atoms": ["Sn 0.67 -0.59 2.13", "B -0.44 0.07 0.20", "S 0.52 1.27 -0.89", "Sn -2.54 1.02 0.90", "Sn -1.12 -1.04 -1.83", "S 2.97 -0.78 0.92", "Sn 0.78 -3.29 0.92", "S 2.78 3.76 1.28", "Sn -3.07 -3.19 1.22", "S -1.17 3.80 0.88", "S -3.10 1.75 -1.48", "S 0.89 -2.84 -1.54", "Sn 2.64 3.14 -1.15", "S -4.84 -0.58 0.81", "Sn -1.03 3.30 -1.66", "S -3.05 -2.86 -1.29", "Sn 4.82 1.05 1.49", "Sn 2.89 -1.08 -1.64"], "next_states_found": [{"higher_by_eV": {"HSE06": 0.13}, "net_spin_μB": 1, "structure": "One Sn lies 0.40 Å inwards and 1.17 Å sideways from a site of Sn, with 1 B at 2.48 Å, 2 S at 2.56 and 2.62 Å and 1 Sn at 3.31 Å. From it, that site's other neighbours are 1 S at 3.98 Å. One B lies 1.11 Å inwards and 1.39 Å sideways from a site of S, with 1 S at 1.88 Å and 4 Sn at 2.38, 2.42 and 2.48 (×2) Å. From it, that site's other neighbours are 1 Sn at 4.47 Å. Those two sites are 3.37 Å apart. Of the host's atoms, these have drawn together: S–Sn from 3.37 to 2.64 Å, S–Sn from 3.37 to 2.65 Å, S–Sn from 3.37 to 2.67 Å, S–Sn from 3.37 to 2.69 Å (×2) and S–Sn from 3.37 to 2.70 Å, among others. Of the host's atoms, these have drawn apart: S–Sn from 2.66 to 3.20 Å, S–Sn from 2.66 to 3.21 Å, S–Sn from 2.66 to 3.22 Å, S–Sn from 2.66 to 3.28 Å and S–Sn from 2.66 to 3.31 Å, among others. The sheet bends by 0.1 Å across the cell."}, {"higher_by_eV": {"HSE06": 0.24}, "net_spin_μB": 1, "structure": "One B lies 0.66 Å inwards and 0.63 Å sideways from a site of S, with 1 S at 1.92 Å and 3 Sn at 2.31, 2.34 and 2.38 Å. Of the host's atoms, these have drawn apart: S–Sn from 2.66 to 3.61 Å. The sheet bends by 0.3 Å across the cell."}]}, {"charge": -1, "method": "HSE06", "net_spin_μB": 0, "structure": "One Sn lies 0.43 Å inwards and 1.17 Å sideways from a site of Sn, with 1 B at 2.43 Å, 2 S at 2.60 and 2.64 Å and 1 Sn at 3.26 Å. From it, that site's other neighbours are 1 S at 4.02 Å. One B lies 0.09 Å from the sheet's middle plane, with 1 S at 1.98 Å and 4 Sn at 2.35 (×2), 2.40 and 2.43 Å. A site of S is empty, and around it Sn–Sn is 3.70, 3.92 and 4.41 Å, against 3.96 and 4.16 Å in the perfect sheet. Those two sites are 3.37 Å apart. Of the host's atoms, these have drawn together: S–Sn from 3.37 to 2.65 Å, S–Sn from 3.37 to 2.66 Å (×2), S–Sn from 3.37 to 2.67 Å (×2), S–Sn from 3.37 to 2.68 Å and S–Sn from 3.37 to 2.70 Å. Of the host's atoms, these have drawn apart: S–Sn from 2.66 to 3.20 Å, S–Sn from 2.66 to 3.22 Å, S–Sn from 2.66 to 3.29 Å, S–Sn from 2.66 to 3.33 Å and S–Sn from 2.66 to 3.36 Å, among others. The sheet bends by 0.1 Å across the cell.", "Bader_charges_e": ["Sn +0.80", "B -0.59"], "one_electron_levels_in_the_gap_eV": {"HSE06": ["0.41: filled, 49% on Sn, 31% on S, 20% on B", "0.62: filled, 50% on Sn, 26% on S, 24% on B"], "r²SCAN+rVV10 with spin–orbit coupling": ["0.32 (×2): filled", "0.54 (×2): filled"]}, "charge_correction_eV": 0.55, "nearest_atoms": ["Sn 0.62 -0.45 0.98", "B -1.50 0.33 0.09", "Sn -2.24 2.34 1.04", "S -2.73 -0.91 -0.85", "Sn -0.38 1.01 -1.87", "Sn -2.48 -1.17 1.69", "S -0.47 -2.85 1.18", "S 1.65 -0.72 -1.39", "Sn 1.57 3.17 1.45", "S 3.54 -3.21 1.11", "S 1.02 3.10 -1.04", "S -4.66 1.34 1.08", "Sn -4.65 0.80 -1.41", "S 3.62 1.58 1.00", "S -2.69 3.53 -1.30", "Sn -0.54 -3.32 -1.34", "Sn 5.33 -1.42 1.47"], "next_states_found": [{"higher_by_eV": {"HSE06": 0.25}, "net_spin_μB": 0, "structure": "One Sn lies 0.80 Å beyond the sheet's outer plane of atoms, bridging two atoms, with 1 B at 2.27 Å, 1 S at 2.60 Å and 1 Sn at 3.02 Å. One B lies 0.65 Å inwards and 1.15 Å sideways from a site of S, with 1 S at 1.92 Å and 3 Sn at 2.27, 2.33 and 2.39 Å. A site of Sn is empty, and around it S–S is 3.71 Å, against 3.66 Å in the perfect sheet. Those two sites are 2.67 Å apart. Of the host's atoms, these have drawn together: S–Sn from 3.37 to 2.80 Å. Of the host's atoms, these have drawn apart: S–Sn from 2.66 to 3.55 Å. The sheet bends by 0.2 Å across the cell."}, {"higher_by_eV": {"HSE06": 0.3}, "net_spin_μB": 0, "structure": "One Sn lies 1.27 Å from the sheet's middle plane, bridging two atoms, with 1 B at 2.31 Å, 1 S at 2.56 Å and 2 Sn at 3.17 and 3.27 Å. One B lies 0.71 Å inwards and 0.73 Å sideways from a site of S, with 1 S at 1.91 Å and 4 Sn at 2.31, 2.41 and 2.47 (×2) Å. A site of Sn is empty, and around it S–S is 3.89, 3.99 and 4.36 Å, against 3.66 and 3.96 Å in the perfect sheet. Those two sites are 3.37 Å apart. Of the host's atoms, these have drawn together: S–Sn from 3.37 to 2.74 Å. Of the host's atoms, these have drawn apart: S–Sn from 2.66 to 3.76 Å. The sheet bends by 0.2 Å across the cell."}]}, {"charge": -2, "method": "HSE06", "net_spin_μB": 1, "structure": "One B lies 0.09 Å inwards and 0.35 Å sideways from a site of S, with 5 Sn at 2.30, 2.44 (×2) and 2.54 (×2) Å. Around a taken site of S, Sn–Sn has closed from 3.96 to 3.48 Å. Of the host's atoms, these have drawn apart: S–Sn from 2.66 to 3.45 Å and S–Sn from 2.66 to 3.46 Å. The sheet bends by 0.2 Å across the cell.", "largest_moments_μB": ["Sn 0.30", "B 0.28", "Sn 0.07", "Sn 0.07", "S 0.05", "S 0.05"], "Bader_charges_e": ["B -1.12"], "one_electron_levels_in_the_gap_eV": {"HSE06": ["0.36 (×2): up, filled, 51% on Sn, 30% on S, 20% on B", "0.68: up, filled, 46% on Sn, 29% on S, 24% on B", "0.46 (×2): down, filled, 52% on Sn, 28% on S, 20% on B", "1.75: down, empty, 50% on Sn, 26% on B, 24% on S"], "r²SCAN+rVV10 with spin–orbit coupling": ["0.26: filled", "0.31: filled", "0.34: filled", "0.38: filled", "0.59: filled", "1.34: empty"]}, "charge_correction_eV": 2.06, "nearest_atoms": ["B 0.00 0.00 0.98", "Sn 1.74 1.62 1.52", "Sn -1.74 1.62 1.52", "Sn 0.00 -0.21 -1.31", "Sn 1.66 -1.88 1.32", "Sn -1.67 -1.88 1.32", "S 1.95 2.46 -0.94", "S -1.95 2.46 -0.94", "S 2.07 -1.95 -1.22", "S -2.08 -1.95 -1.23", "S 0.00 -3.97 1.01"]}], "lowest_neutral_shapes_of_the_search": [{"method": "r²SCAN+rVV10, roughly, in the small cell", "above_the_lowest_eV": 0.0, "net_spin_μB": 1, "structure": "One Sn lies 0.86 Å beyond the sheet's outer plane of atoms, bridging two atoms, with 1 B at 2.32 Å, 1 S at 2.59 Å and 1 Sn at 2.96 Å. One B lies 0.65 Å inwards and 0.95 Å sideways from a site of S, with 1 S at 1.89 Å and 3 Sn at 2.32, 2.40 and 2.43 Å. A site of Sn is empty, and around it S–S is 3.61 Å, against 3.62 Å in the perfect sheet. Those two sites are 2.66 Å apart. The sheet bends by 0.2 Å across the cell."}, {"method": "r²SCAN+rVV10, roughly, in the small cell", "above_the_lowest_eV": 0.19, "net_spin_μB": 1, "structure": "One Sn lies 0.19 Å inwards and 1.30 Å sideways from a site of Sn, with 1 B at 2.41 Å and 2 S at 2.58 and 2.86 Å. From it, that site's other neighbours are 2 S at 3.68 and 4.02 Å. One B lies 0.76 Å inwards and 0.67 Å sideways from a site of S, with 1 S at 1.90 Å and 4 Sn at 2.39 (×2), 2.41 and 2.56 Å. Those two sites are 3.31 Å apart. Of the host's atoms, these have drawn together: S–Sn from 3.31 to 2.75 Å and S–Sn from 3.31 to 2.80 Å. Of the host's atoms, these have drawn apart: S–Sn from 2.67 to 3.51 Å. The sheet bends by 0.2 Å across the cell."}, {"method": "r²SCAN+rVV10, roughly, in the small cell", "above_the_lowest_eV": 0.19, "net_spin_μB": 1, "structure": "One B lies 0.73 Å inwards and 0.64 Å sideways from a site of S, with 1 S at 1.92 Å and 3 Sn at 2.33 (×2) and 2.40 Å. Of the host's atoms, these have drawn apart: S–Sn from 2.67 to 3.47 Å. The sheet bends by 0.2 Å across the cell."}, {"method": "r²SCAN+rVV10, roughly, in the small cell", "above_the_lowest_eV": 0.31, "net_spin_μB": 1, "structure": "One Sn lies 0.47 Å inwards and 1.04 Å sideways from a site of Sn, with 1 B at 2.49 Å and 2 S at 2.55 and 2.72 Å. From it, that site's other neighbours are 1 S at 3.78 Å. One B lies 0.95 Å inwards and 1.02 Å sideways from a site of S, with 1 S at 1.91 Å and 3 Sn at 2.34 (×2) and 2.49 Å. From it, that site's other neighbours are 1 Sn at 4.15 Å. Those two sites are 3.31 Å apart. Of the host's atoms, these have drawn together: S–Sn from 3.31 to 2.75 Å and S–Sn from 3.31 to 2.77 Å."}], "the_same_neutral_atoms_as_another_defect": {"lower_by_eV": {"HSE06": 0.6, "r²SCAN+rVV10": 0.54}, "method": "HSE06", "net_spin_μB": 1, "structure": "One Sn lies 0.24 Å outwards and 0.29 Å sideways from a site of S, with 1 B at 2.25 Å and 3 Sn at 2.94, 2.96 and 3.16 Å. One B lies 0.95 Å inwards and 0.77 Å sideways from a site of Sn, with 2 S at 1.81 and 1.84 Å and 1 Sn at 2.25 Å. Around a taken site of Sn, S–S has closed from 3.66 to 3.15 Å. Those two sites are 2.66 Å apart. The sheet bends by 0.2 Å across the cell."}, "run_times": ["r²SCAN+rVV10 single point in our DFT code (48 atoms): 20 s on 4 vCPUs (AMD EPYC).", "r²SCAN+rVV10 rough relaxations of the search, up to eight in turn, in our DFT code, 19 runs (48 atoms): 64 to 2,933 s each on 4 vCPUs (AMD EPYC 9755).", "relaxations with a learned potential, and not DFT (48 atoms): 14 s on one shared H100.", "r²SCAN+rVV10 single point in our DFT code, 7 runs (100 atoms): 27 to 197 s each on 16 vCPUs (AMD EPYC, AMD EPYC 9755).", "r²SCAN+rVV10 relaxation in our DFT code, 19 runs (100 atoms): 173 to 600 s each on 16 vCPUs (AMD EPYC 9755, Intel Xeon 6975P-C).", "HSE06 single point in our DFT code (100 atoms): 14 s on one H100.", "HSE06 relaxation in our DFT code, 22 runs (100 atoms): 13 to 48 s each on one H100.", "r²SCAN+rVV10 search for a lower electronic state in our DFT code, 8 runs (100 atoms): 229 to 457 s each on 16 vCPUs (AMD EPYC 9755).", "HSE06 search for a lower electronic state in our DFT code, 8 runs (100 atoms): 27 to 39 s each on one H100.", "screened hybrid single point in our DFT code (100 atoms): 29 s on one H100.", "screened hybrid single point with a search for a lower electronic state in our DFT code, 5 runs (100 atoms): 40 to 96 s each on one H100.", "rev-vdW-DF2 single point in our DFT code (100 atoms): 29 s on 16 vCPUs (AMD EPYC).", "rev-vdW-DF2 relaxation with a search for a lower electronic state in our DFT code, 5 runs (100 atoms): 152 to 383 s each on 16 vCPUs (AMD EPYC 9755).", "r²SCAN+rVV10 spin–orbit single point in our DFT code (100 atoms): 15 s on one H200.", "r²SCAN+rVV10 spin–orbit single point with a search for a lower electronic state in our DFT code, 5 runs (100 atoms): 16 to 33 s each on one H100."]}